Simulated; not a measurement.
{"formula": "C7H9ClN4O4S", "space_group": "P-1", "property": "orbital make-up of the electronic states", "method": {"name": "r²SCAN+rVV10, with Löwdin's projections of the states", "program": "our DFT code", "known_error": "In our tests on 61 crystals, our DFT code and VASP agreed within 0.05 eV on a centre and 1 point on a share nine times in ten, but another choice of orbitals often changes a share by 10 to 60% of itself, and typically moves a centre by 0.1 eV, or by 0.3 for an early metal's d and 0.7 for a metal's p."}, "notes": ["Our DFT code projects the states on free atoms' orbitals, made orthogonal by Löwdin's method, and our own script averages over energy, so counts and shares are approximate.", "A shell's centre is the mean energy of the middle 80% of its filled states, over all its element's atoms, and its marks are the means around their 10% and 90% points. Its count includes its share of the bonds, so a formally empty shell has one too.", "Energies are from the valence-band top, and states are counted down to −12 eV. A shell may have gaps between its marks, so its centre is a mean and needn't be a level. Weight in a distant band can pull a mark far out, and the centre too.", "The shares of the highest filled and the lowest empty state are means over any states that are degenerate with them. Those within 0.3 eV can differ, since a flatter band nearby can outweigh that state.", "The rest of the states lies in shells that aren't named, such as most elements' outer s, or in no orbital, as between the atoms.", "The remaining notes are on the crystal's structure and ground state.", "In a crystal of molecules, the gap in r²SCAN+rVV10 was typically 35 to 45% narrower than by G₀W₀ in our tests."], "caution": "Some of these results are doubtful; see the notes after them.", "structure": {"cell": {"a": 7.476, "b": 8.55, "c": 8.852, "alpha": 104.44, "beta": 100.24, "gamma": 101.06}, "sites": [["C", "2i", 0.1297, 0.4902, 0.2661], ["C", "2i", 0.1488, 0.3621, 0.143], ["C", "2i", 0.1857, 0.796, 0.3937], ["C", "2i", 0.194, 0.6546, 0.2685], ["C", "2i", 0.2306, 0.3989, 0.0223], ["C", "2i", 0.2899, 0.5635, 0.0274], ["C", "2i", 0.3372, 0.2307, 0.495], ["H", "2i", 0.0668, 0.4647, 0.3611], ["H", "2i", 0.1015, 0.2335, 0.1404], ["H", "2i", 0.1148, 0.7737, 0.4865], ["H", "2i", 0.1929, 0.0641, 0.5917], ["H", "2i", 0.2474, 0.3026, 0.9242], ["H", "2i", 0.3123, 0.8054, 0.1477], ["H", "2i", 0.352, 0.6046, 0.9383], ["H", "2i", 0.4336, 0.1352, 0.2996], ["H", "2i", 0.4971, 0.3534, 0.3779], ["O", "2i", 0.0866, 0.9714, 0.7486], ["O", "2i", 0.2156, 0.9802, 0.016], ["O", "2i", 0.2698, 0.7841, 0.7978], ["O", "2i", 0.4131, 0.0716, 0.8561], ["N", "2i", 0.2567, 0.075, 0.5002], ["N", "2i", 0.2642, 0.9416, 0.3882], ["N", "2i", 0.2691, 0.6842, 0.147], ["N", "2i", 0.4274, 0.2398, 0.3807], ["S", "2i", 0.3129, 0.3963, 0.6327], ["Cl", "2i", 0.2475, 0.9516, 0.8563]], "relaxed_in": "r²SCAN+rVV10", "starting_structure": "a measured one from the Crystallography Open Database"}, "values": {"filled_shells": {"C 2p": {"electrons_per_atom": 2.6, "centre_eV": -5.52, "lower_mark_eV": -9.8, "upper_mark_eV": -2.1}, "H 1s": {"electrons_per_atom": 0.6, "centre_eV": -7.04, "lower_mark_eV": -10.8, "upper_mark_eV": -3.6}, "O 2p": {"electrons_per_atom": 4.7, "centre_eV": -3.68, "lower_mark_eV": -8.4, "upper_mark_eV": -1.3}, "N 2p": {"electrons_per_atom": 3.5, "centre_eV": -6.11, "lower_mark_eV": -10.7, "upper_mark_eV": -1.3}, "S 3p": {"electrons_per_atom": 4.4, "centre_eV": -1.03, "lower_mark_eV": -4.4, "upper_mark_eV": 0.0}, "Cl 3p": {"electrons_per_atom": 1.4, "centre_eV": -8.21, "lower_mark_eV": -8.4, "upper_mark_eV": -6.5}}, "shares_within_0.3_eV_of_the_valence_band_top_percent": {"S 3p": 72, "N 2p": 13, "C 2p": 12, "H 1s": 1, "the rest": 2}, "shares_within_0.3_eV_of_the_conduction_band_bottom_percent": {"C 2p": 56, "N 2p": 36, "S 3p": 4, "the rest": 3}, "shares_of_the_highest_filled_state_percent": {"S 3p": 60, "N 2p": 20, "C 2p": 18, "O 2p": 1, "the rest": 1}, "shares_of_the_lowest_empty_state_percent": {"C 2p": 59, "N 2p": 33, "S 3p": 4, "the rest": 3}}, "ground_state": {"method": "r²SCAN+rVV10", "program": "our DFT code", "energy_above_hull_meV_per_atom": 526, "magnetic_order": "none"}, "notes_on_the_results": {"notes": ["What a shell has below the lowest energy that is counted, as in the 2s bands of N, O and F, is left out, so its count can be short. That limit may run through a band here, so the marks and centres of H 1s and N 2p may depend on it."]}, "run_times": {"this_property": ["Our DFT code, r²SCAN+rVV10 single point with density of states (52 atoms, 36 k-points, 392-point k-mesh for the density of states): 2.7 min on 16 vCPUs (Intel Xeon)."]}}